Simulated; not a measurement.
{"formula": "PaGeO4Br", "space_group": "C2/m", "property": "orbital make-up of the electronic states", "method": {"name": "r²SCAN, with Löwdin's projections of the states", "program": "our DFT code", "known_error": "In our tests on 61 crystals, our DFT code and VASP agreed within 0.05 eV on a centre and 1 point on a share nine times in ten, but another choice of orbitals often changes a share by 10 to 60% of itself, and typically moves a centre by 0.1 eV, or by 0.3 for an early metal's d and 0.7 for a metal's p."}, "notes": ["Our DFT code projects the states on free atoms' orbitals, made orthogonal by Löwdin's method, and our own script averages over energy, so counts and shares are approximate.", "A shell's centre is the mean energy of the middle 80% of its filled states, over all its element's atoms, and its marks are the means around their 10% and 90% points. Its count includes its share of the bonds, so a formally empty shell has one too.", "What a shell has below the lowest energy that is counted, as in the 2s bands of N, O and F, is left out, so its count can be short.", "Energies are from the valence-band top, and states are counted down to −12 eV, or −17 for Ge 4s. A shell may have gaps between its marks, so its centre is a mean and needn't be a level. Weight in a distant band can pull a mark far out, and the centre too.", "In reality the 5f states of Pa are much changed by spin–orbit coupling and by correlation, which are left out, so their figures are only a rough guide.", "The shares of the highest filled and the lowest empty state are means over any states that are degenerate with them. Those within 0.3 eV can differ, since a flatter band nearby can outweigh that state.", "The rest of the states lies in shells that aren't named, such as most elements' outer s, or in no orbital, as between the atoms. Most metals' empty p shells aren't projected on, so their neighbours' counts and shares take in part of that weight.", "The d shell of Pa is wide enough to take in part of the neighbours' states, so its weight in the filled states can be too high.", "These states are calculated without spin–orbit coupling, which would split Br 4p.", "The remaining notes are on the crystal's structure and ground state.", "Few compounds of Pa have been made, so a missing competing phase is likelier than usual.", "Where empty 5f levels set the gap, that in r²SCAN can be far narrower than a hybrid functional's, and we haven't tested it against measurement.", "With spin–orbit coupling a gap in r²SCAN is usually too narrow, so it needn't be nearer the real one than the gap without."], "values": {"filled_shells": {"Pa 6d": {"electrons_per_atom": 1.6, "centre_eV": -4.16, "lower_mark_eV": -6.3, "upper_mark_eV": -2.1}, "Pa 5f": {"electrons_per_atom": 1.4, "centre_eV": -2.92, "lower_mark_eV": -5.4, "upper_mark_eV": -1.3}, "Ge 4s": {"electrons_per_atom": 0.5, "centre_eV": -7.93, "lower_mark_eV": -10.5, "upper_mark_eV": -6.9}, "Ge 4p": {"electrons_per_atom": 0.9, "centre_eV": -5.11, "lower_mark_eV": -5.8, "upper_mark_eV": -3.3}, "O 2p": {"electrons_per_atom": 4.7, "centre_eV": -3.42, "lower_mark_eV": -6.1, "upper_mark_eV": -1.8}, "Br 4p": {"electrons_per_atom": 5.2, "centre_eV": -1.39, "lower_mark_eV": -3.2, "upper_mark_eV": -0.5}}, "shares_within_0.3_eV_of_the_valence_band_top_percent": {"Br 4p": 85, "Pa 5f": 7, "Pa 6d": 3, "O 2p": 2, "the rest": 2}, "shares_within_0.3_eV_of_the_conduction_band_bottom_percent": {"Pa 5f": 93, "O 2p": 3, "Pa 6d": 1, "Br 4p": 1, "Ge 4s": 1, "the rest": 1}, "shares_of_the_highest_filled_state_percent": {"Br 4p": 83, "Pa 5f": 9, "Pa 6d": 3, "O 2p": 2, "the rest": 2}, "shares_of_the_lowest_empty_state_percent": {"Pa 5f": 96, "Ge 4s": 1, "Pa 6d": 1, "O 2p": 1, "the rest": 1}}, "structure": {"cell": {"a": 10.325, "b": 6.893, "c": 6.799, "beta": 106.71}, "sites": [["Pa", "4i", 0.249, 0, 0.1462], ["Ge", "4i", 0.365, 0, 0.731], ["O", "4i", 0.2957, 0, 0.4667], ["O", "4i", 0.46, 0, 0.2057], ["O", "8j", 0.1989, 0.3095, 0.1483], ["Br", "4i", 0.0137, 0, 0.7587]], "relaxed_in": "r²SCAN", "starting_structure": "a calculated one from the Alexandria database"}, "ground_state": {"method": "r²SCAN", "program": "our DFT code", "energy_above_hull_meV_per_atom": 64, "magnetic_order": "none"}, "run_times": {"this_property": ["Our DFT code, r²SCAN single point with density of states (14 atoms, 100 k-points, 900-point k-mesh for the density of states): 67 s on 16 vCPUs (Intel Xeon)."]}}